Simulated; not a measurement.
{"material": "Fd-3m La₂Zr₂O₇(110) on P6₃/mmc Ti(0001)", "what": "A dielectric film's permittivity, and the inverse capacitance of its ideal interface, calculated in r²SCAN+rVV10", "check_against_measurements": "The interface capacitance from this method failed its check against measurements, so it is only an ideal, abrupt interface's and shouldn't be taken for a real device's. On six measured capacitors it did worse than guessing, being about 60 m²/F too low for two of amorphous Al₂O₃, for which sapphire stood in, and from 7 too low to 9 too high for the others. The permittivities were far better than guessing, but also missed the bars that were set beforehand: the static one through a few crystals with soft modes, and the electronic one narrowly.", "cell": {"method": "Both lattices are from r²SCAN+rVV10 in VASP, and the electrode is strained to fit the film. This is the pair's smallest fit, whose faces needn't be those that would grow. The learned potential PET-MAD, with D3's dispersion, relaxed 32 placings and chose the endings and how the two lie. r²SCAN+rVV10 in our DFT code then relaxed the stack to 0.01 eV/Å, within any symmetry that it nearly had, and with the electrode's last 3 Å held where that potential left it. The DFT runs have no spin. It wasn't searched for unstable modes, and nothing tests whether the two would react.", "film": {"bulk_lattice_lengths_A": [10.784, 10.784, 10.784], "atoms": 132, "thickness_between_outer_atoms_A": 23.7, "plane_at_the_interface_before_relaxing": "1 La and 1 Zr and 2 O"}, "electrode": {"bulk_lattice_lengths_A": [2.93, 2.93, 4.638], "atoms": 55, "thickness_between_outer_atoms_A": 9.4, "plane_at_the_interface_before_relaxing": "11 Ti", "strain_in_the_plane": "+3.5% and −2.9%"}, "shortest_distance_across": "1.95 Å, from the electrode's Ti to the film's O"}, "definitions": "The permittivity is along the film's normal. For a film of thickness t, 1/C per area is t/(ε ε₀) plus this one interface's inverse capacitance, and a capacitor's other interface adds its own. t counts from where the film would begin if all its atoms had the density of its middle, and each Å by which that plane is moved into the film adds 11.29/ε m²/F. A negative value only means that the film acts thinner than t. The added oxide thickness is the same quantity in Å of SiO₂. The electrode's imperfect screening is included. A small part of that, the Fermi level's rise within its bands, was worked out from its levels outside the program. Here t counts from 1.53 Å above the electrode's highest atom. Our DFT code's own output counts t from the input's dielectric_boundary, midway between the two sides, and lacks that small part, so it prints another value.", "with_relaxed_ions": {"method": "r²SCAN+rVV10, on 4×3 k-points with 0.15 eV of Gaussian smearing. A charged sheet over the film draws in 3×10¹² electrons per cm², and the values come from a straight line through the potential's change in the film. The ions relax in its field, at 0 K, with the film free along its normal and in shear but clamped in its plane. Constant forces cancel those that the first relaxation left.", "program": "Our DFT code (PAW, 500 eV)", "known_error": "The permittivity was a median of 4% from measurements at room temperature, on 39 crystals, but four of the five measured above 30 came out 18 to 110% too high. The inverse capacitance failed its check, and in trials on about 40 stacks a thicker film, a tighter relaxation or an electrode's finer k-mesh moved it by up to 0.8 m²/F, but for one that then fell into another structure.", "warnings": ["Some of these results are doubtful; see the notes after them."], "errors_from_the_lines_bend_and_any_leak_alone": {"permittivity": 1.0, "inverse_capacitance_m2_per_F": 0.2}, "static_permittivity": 28.5, "inverse_interface_capacitance_m2_per_F": -0.8, "added_oxide_thickness_A": -0.3, "notes_on_the_results": {"warnings": ["The gate stack's results may be inaccurate because the permittivity varies by 5.0% near the middle of the film. Use a thicker film of one material."]}}, "with_frozen_ions": {"method": "r²SCAN+rVV10, on 4×3 k-points with 0.15 eV of Gaussian smearing. A charged sheet over the film draws in 3×10¹² electrons per cm², and the values come from a straight line through the potential's change in the film. The ions are frozen.", "program": "Our DFT code (PAW, 500 eV)", "known_error": "The permittivity was 5% too high on average, against 36 measured crystals. This inverse capacitance wasn't compared with measurements. A k-mesh twice as fine moved it by up to 0.3 m²/F on ten electrodes. VASP repeated it within 0.5 on five of the six stacks that had a value in both codes.", "errors_from_the_lines_bend_and_any_leak_alone": {"permittivity": 0.01, "inverse_capacitance_m2_per_F": 0.09}, "electronic_permittivity": 4.49, "inverse_interface_capacitance_m2_per_F": -1.0, "added_oxide_thickness_A": -0.4}, "bulk_crystal": {"method": "The dielectric response of the film's bulk crystal in r²SCAN+rVV10, along the film's normal, at 0 K and in a fixed cell", "program": "our DFT code", "known_error": "Against measurements, the electronic value was 5% too high on average (41 crystals). The static one was a median of 5% off (43), but up to 60% too high where a mode is soft, and over three times too high in rutile.", "pressure_at_this_lattice_GPa": 0.1, "static_permittivity": 28.1, "electronic_permittivity": 4.48}, "structure": {"about": "As relaxed above. The first 132 atoms are the film's.", "cell_in_the_plane_A": [[7.625, 0.0], [0.0, 10.784]], "symbols": "O O La Zr O O La La Zr Zr O O O O O O O O O O La La Zr Zr O O O O La La Zr Zr O O O O O O O O O O La La Zr Zr O O O O La La Zr Zr O O O O O O O O O O La La Zr Zr O O O O La La Zr Zr O O O O O O O O O O La La Zr Zr O O O O La La Zr Zr O O O O O O O O O O La La Zr Zr O O O O La La Zr Zr O O O O O O O O La Zr O O Ti Ti Ti Ti Ti Ti Ti Ti Ti Ti Ti Ti Ti Ti Ti Ti Ti Ti Ti Ti Ti Ti Ti Ti Ti Ti Ti Ti Ti Ti Ti Ti Ti Ti Ti Ti Ti Ti Ti Ti Ti Ti Ti Ti Ti Ti Ti Ti Ti Ti Ti Ti Ti Ti Ti", "positions_A": "2.21 2.63 39.97; 5.64 2.63 39.97; 7.74 4.08 39.76; 3.92 3.73 39.66; 5.42 5.27 39.45; 2.43 5.27 39.45; 5.84 1.26 37.96; 2.01 1.26 37.96; 5.74 6.45 37.83; 2.11 6.45 37.83; 7.74 2.82 37.92; 3.93 0.03 37.90; 3.92 7.39 37.91; 0.11 6.00 38.18; 3.93 3.07 37.82; 0.11 10.50 37.93; 5.55 5.21 36.30; 6.18 7.98 36.48; 1.67 7.98 36.48; 2.30 5.21 36.30; 3.93 9.28 36.24; 7.74 3.78 35.85; 3.92 3.85 35.87; 7.74 9.39 36.21; 2.35 2.56 35.64; 1.70 10.63 35.65; 6.15 10.63 35.65; 5.50 2.56 35.64; 1.99 6.70 34.10; 5.86 6.70 34.10; 2.02 1.16 34.08; 5.83 1.16 34.08; 3.92 8.00 34.17; 0.11 5.30 34.08; 0.11 2.09 34.09; 3.93 0.37 34.04; 0.11 8.45 34.16; 3.93 4.83 34.09; 1.70 -0.14 32.50; 2.35 2.57 32.52; 5.50 2.57 32.52; 6.15 -0.14 32.50; 0.11 3.96 32.16; 3.92 9.33 32.24; 0.11 9.29 32.24; 3.93 3.90 32.17; 6.16 7.95 31.90; 5.50 5.26 31.86; 2.35 5.26 31.86; 1.69 7.95 31.90; 5.83 1.22 30.30; 2.02 1.22 30.29; 5.82 6.61 30.29; 2.03 6.61 30.29; 0.11 2.57 30.28; 3.93 -0.13 30.30; 3.93 7.50 30.30; 0.11 5.74 30.29; 3.92 3.03 30.28; 0.11 10.18 30.30; 5.50 5.27 28.72; 6.16 7.97 28.72; 1.69 7.97 28.72; 2.35 5.27 28.71; 3.93 9.31 28.40; 0.11 3.91 28.36; 3.92 3.92 28.37; 0.11 9.31 28.40; 2.34 2.57 28.04; 1.69 -0.12 28.06; 6.16 -0.12 28.06; 5.50 2.57 28.05; 2.02 6.62 26.49; 5.83 6.62 26.47; 2.02 1.22 26.47; 5.83 1.22 26.48; 3.92 7.97 26.48; 0.11 5.27 26.47; 0.11 2.10 26.47; 3.93 0.34 26.47; 0.12 8.44 26.48; 3.93 4.80 26.48; 1.69 -0.12 24.89; 2.35 2.57 24.89; 5.50 2.56 24.88; 6.16 -0.11 24.89; 0.12 3.93 24.55; 3.92 9.32 24.57; 0.11 9.31 24.58; 3.93 3.91 24.55; 6.15 7.96 24.27; 5.51 5.26 24.26; 2.35 5.27 24.26; 1.69 7.97 24.26; 5.82 1.26 22.72; 2.04 1.25 22.66; 5.84 6.60 22.67; 2.02 6.60 22.70; 0.12 2.56 22.66; 3.93 -0.13 22.64; 3.93 7.49 22.69; 0.11 5.76 22.71; 3.91 3.04 22.66; 0.12 10.18 22.64; 5.50 5.26 21.12; 6.16 8.01 21.17; 1.73 7.97 21.12; 2.32 5.25 21.14; 3.97 9.19 20.78; 0.10 3.94 20.67; 3.91 4.00 20.69; 0.13 9.23 20.80; 2.36 2.59 20.38; 1.67 -0.13 20.36; 6.20 -0.16 20.32; 5.51 2.62 20.45; 2.04 6.48 18.88; 5.75 6.37 18.59; 1.97 1.23 18.92; 5.86 1.28 18.99; 3.95 8.03 18.78; 7.71 5.32 18.91; 7.74 2.05 18.92; 3.93 0.49 18.90; 0.17 8.23 18.88; 3.89 4.97 18.91; 1.62 10.57 17.31; 6.20 0.10 17.24; 4.04 9.67 17.07; 7.59 9.37 17.25; 6.31 7.82 16.34; 1.70 6.48 16.29; 5.52 4.10 6.00; 6.59 2.84 8.16; 5.56 4.09 10.54; 6.58 2.80 12.95; 5.58 4.12 15.13; 7.60 6.06 6.00; 1.04 4.80 8.16; 0.06 5.95 10.54; 1.03 4.74 13.11; 7.59 6.23 15.43; 2.75 5.08 6.00; 3.81 3.82 8.16; 2.76 5.06 10.54; 3.81 3.89 12.96; 2.79 5.19 15.25; 6.91 9.00 6.00; 0.35 7.74 8.16; 7.07 9.01 10.57; 0.50 7.46 12.72; 7.03 8.93 14.59; 2.05 8.02 6.00; 3.12 6.76 8.16; 2.21 7.97 10.46; 3.19 6.69 12.80; 2.12 7.99 14.95; 4.83 7.04 6.00; 5.89 5.78 8.16; 4.94 6.93 10.49; 6.01 5.74 12.92; 4.91 7.03 15.01; 6.21 1.16 6.00; 7.28 10.68 8.16; 6.25 1.22 10.49; 7.24 0.06 12.75; 6.23 0.88 15.37; 1.36 0.18 6.00; 2.43 9.70 8.16; 1.38 0.26 10.49; 2.16 9.68 12.65; 1.50 0.21 15.29; 4.13 9.98 6.00; 5.20 8.72 8.16; 4.17 10.05 10.56; 5.20 8.54 12.61; 4.08 10.03 14.43; 0.67 3.12 6.00; 1.73 1.86 8.16; 0.71 3.14 10.55; 1.81 1.81 12.89; 0.69 2.97 15.15; 3.44 2.14 6.00; 4.51 0.88 8.16; 3.46 2.21 10.48; 4.51 1.08 12.69; 3.54 2.15 15.06"}, "notes_on_the_results": {"warnings": ["At the interface, 1 O of the film's atoms lost at least half of their bonds within it."]}, "run_times": ["structure search with the learned potential PET-MAD and D3 (187 atoms): 462 s on 16 vCPUs (AMD EPYC).", "r²SCAN+rVV10 relaxation of the stack in our DFT code (187 atoms): 1,662 s on 32 vCPUs (AMD EPYC).", "r²SCAN+rVV10 gating of the stack with frozen ions in our DFT code (187 atoms): 2,483 s on 60 vCPUs (Intel Xeon).", "r²SCAN+rVV10 gating of the stack with relaxed ions in our DFT code (187 atoms): 6,712 s on 60 vCPUs (Intel Xeon).", "r²SCAN+rVV10 dielectric response of the bulk crystal in our DFT code (22 atoms): 235 s on 16 vCPUs (AMD EPYC)."]}